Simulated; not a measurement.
{"formula": "Au", "space_group": "Fm-3m", "property": "a first look at the mean thermal expansion and, from orthorhombic up, each axis's", "method": {"name": "quasi-harmonic phonons in a learned potential, starting from the crystal as relaxed in r²SCAN", "program": "the learned potential PET-OMAD", "settings": {"potential": "PET-OMAD"}, "run_in": "PET-OMAD", "by_quantity": ["bulk modulus: PET-OMAD, Reuss's bound at 300 K, on a structure that the potential relaxed and DFT didn't", "Grüneisen parameter, linear thermal expansion: PET-OMAD, quasi-harmonic to first order, on a structure that the potential relaxed and DFT didn't, at 300 K", "heat capacity: PET-OMAD, quasi-harmonic to first order, at constant pressure, on a structure that the potential relaxed and DFT didn't, at 300 K", "mean linear thermal expansion: PET-OMAD, quasi-harmonic to first order, on a structure that the potential relaxed and DFT didn't"], "in_general": "The potential, not DFT, relaxes the crystal, whose phonons are calculated with it pulled and pushed. Grüneisen's relation gives the expansion, at the volume of 0 K. A potential's phonons can change erratically with strain. Which axis expands most is often wrong. The potential gives the forces and stresses. Our own scripts relax the crystal and take its compliance and force constants by finite differences, phonopy interpolates those, and the scripts sum over the modes.", "caveats": ["This first-order formula was chosen here over the full quasi-harmonic one because it matched measured expansions better, and this crystal may have been among those compared."]}, "structure": {"cell": {"a": 4.124}, "sites": [["Au", "4a", 0, 0, 0]], "relaxed_in": "r²SCAN", "starting_structure": "a measured one from the Crystallography Open Database"}, "values": {"mean_linear_thermal_expansion_at_300_K_by_a_learned_potential_in_10⁻⁶/K": 16.4, "mean_linear_thermal_expansion_from_300_to_1000_K_by_a_learned_potential_in_10⁻⁶/K": 16.6, "mean_Grüneisen_parameter_at_300_K_by_a_learned_potential": 3.31, "thermal_pressure_coefficient_at_300_K_by_a_learned_potential_in_MPa/K": 7.94, "Reuss_bulk_modulus_at_300_K_by_a_learned_potential_in_GPa": "152.5 (and 163.2 at 0 K without vibrations)", "heat_capacity_at_constant_pressure_at_300_K_by_a_learned_potential_in_J/(K·mol_of_atoms)": 25.7, "thermal_expansion_along_a_at_300_K_by_a_learned_potential_in_10⁻⁶/K": 16.4, "thermal_expansion_along_b_at_300_K_by_a_learned_potential_in_10⁻⁶/K": 16.4, "thermal_expansion_along_c_at_300_K_by_a_learned_potential_in_10⁻⁶/K": 16.4}, "notes_on_the_results": {"notes": ["Thermal expansion, quasi-harmonic to first order, in the learned potential PET-OMAD, which learned PBEsol. The potential itself relaxed the crystal, to 16.95 Å³ per atom, and every value here is for that structure, which DFT didn't relax. The phonons are on a dense mesh, with the crystal pulled and pushed a little. It leaves out electrons, spins, defects, melting and other changes of phase, and any anharmonicity beyond the modes' shift with strain.", "At 300 K the mean linear coefficient is 16.4 × 10⁻⁶/K. The mean coefficient is 14.6 at 100 K, 16.1 at 200 K, 16.6 at 400 K, 16.6 at 500 K, 16.7 at 700 K and 16.7 at 1000 K, and averages 16.6 from 300 to 1000 K. The modes and the stiffness are kept as at 0 K, so a real crystal's coefficient usually rises further when hot.", "At 300 K the coefficient is the mean Grüneisen parameter, 3.31, times the heat capacity, 2.40 J/(K cm³), over three times the bulk modulus, 161.0 GPa by Reuss's bound, all at the volume that zero-point motion gives at 0 K. The first two multiply to the thermal pressure coefficient, by which the pressure rises at fixed volume: 7.94 MPa/K.", "The lowest third of the modes, at 54 cm⁻¹ on average, have a Grüneisen parameter of 3.51, and add 5.9 × 10⁻⁶/K to the mean coefficient. For the middle third (82 cm⁻¹) those are 3.42 and 5.7, and for the highest (128 cm⁻¹) 3.00 and 4.9.", "Zero-point motion changes the static crystal's volume by +0.31%, and warming to 300 K by a further +1.23%. That takes the bulk modulus from the static crystal's 163.2 GPa to 152.5. The heat capacity at 300 K is 24.5 J/(K·mol of atoms) at constant volume, and 25.7 at constant pressure."]}, "run_times": {"this_calculation": ["The learned potential PET-OMAD, relaxation (1 atom): 10 s on 4 vCPUs (AMD EPYC).", "The learned potential PET-OMAD, relaxation, and quasi-harmonic phonons in supercells (1-atom unit cell): 21 s on 4 vCPUs (AMD EPYC).", "Together these used 2.1 vCPU-minutes."]}}